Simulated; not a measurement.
{"formula": "CaY4Si3O13", "space_group": "P6_3", "property": "electronic permittivity and Born charges", "method": {"name": "HSE06 perturbation theory, with the ions held, on the structure from r²SCAN", "program": "dft", "known_error": "In our tests of HSE06 on 19 crystals without moments, the electronic permittivity was typically 2% from the measured one, and at worst 35% too low."}, "notes": ["The indices and the reflectance, at normal incidence, hold well below the gap and above the vibrations, and the polarisability is by Clausius and Mossotti's relation. A single permittivity is a mean over directions, and the single index and the reflectance follow from the mean electronic permittivity. The principal indices are listed lowest first, and the birefringence is their spread.", "Tensors have x along a and y in the plane of a and b, and a Born tensor is that of the atom at its site's listed position, with a row for each direction of the field. An element's sites are numbered in the structure's order.", "The structure's stability wasn't tested in HSE06.", "The remaining notes are on the crystal's structure and ground state.", "The gap in r²SCAN is typically 20 to 30% too narrow, by our tests."], "structure": {"cell": {"a": 9.346, "c": 6.79}, "sites": [["Ca", "2b", "1/3", "2/3", 0.0006], ["Y", "2b", "1/3", "2/3", 0.4972], ["Y", "6c", 0.0031, 0.7661, 0.2471], ["Si", "6c", 0.0273, 0.6288, 0.7493], ["O", "2a", 0, 0, 0.2445], ["O", "6c", 0.0893, 0.751, 0.558], ["O", "6c", 0.0914, 0.7547, 0.9364], ["O", "6c", 0.1255, 0.5261, 0.7402], ["O", "6c", 0.1705, 0.4865, 0.2561]], "relaxed_in": "r²SCAN", "starting_structure": "a guess, made by putting other elements into another crystal's structure, and relaxing or resizing it with learned potentials"}, "values": {"electronic_permittivity": 3.27, "refractive_index": 1.81, "principal_refractive_indices": [1.801, 1.81, 1.81], "birefringence": 0.009, "reflectance_below_the_gap": 0.083, "electronic_polarisability_Å3_per_formula_unit": 26.4, "electronic_permittivity_tensor": [[3.28, 0, 0], [0, 3.28, 0], [0, 0, 3.24]], "born_charges_e": [{"site": "Ca", "mean": 2.46, "tensor": [[2.35, 0.03, 0], [-0.03, 2.35, 0], [0, 0, 2.67]]}, {"site": "Y1", "mean": 3.82, "tensor": [[3.72, 0.06, 0], [-0.06, 3.72, 0], [0, 0, 4.02]]}, {"site": "Y2", "mean": 3.78, "tensor": [[3.64, -0.09, 0.01], [-0.08, 3.88, 0], [0.02, 0.02, 3.81]]}, {"site": "Si", "mean": 3.07, "tensor": [[3.21, -0.03, -0.12], [0.09, 3.13, 0.03], [-0.25, -0.02, 2.87]]}, {"site": "O1", "mean": -2.39, "tensor": [[-2.94, -0.07, 0], [0.07, -2.94, 0], [0, 0, -1.3]]}, {"site": "O2", "mean": -2.05, "tensor": [[-1.7, 0.1, -0.2], [0.05, -1.92, 0.22], [-0.14, 0.19, -2.54]]}, {"site": "O3", "mean": -2.02, "tensor": [[-1.57, 0.05, 0.27], [0.01, -1.96, -0.2], [0.24, -0.17, -2.55]]}, {"site": "O4", "mean": -2.05, "tensor": [[-2.24, 0.34, 0.18], [0.3, -2.28, 0.08], [0.2, 0.09, -1.62]]}, {"site": "O5", "mean": -2.02, "tensor": [[-2.08, -0.46, -0.14], [-0.45, -2.21, -0.21], [-0.16, -0.21, -1.77]]}]}, "measured": ["Measured on CaY4(SiO4)3O (P63/m): refractive index 1.816 (single crystal, along c, 300 K, Nd-doped).", "Measured on CaY4(SiO4)3O (P63/m): refractive index 1.831 (single crystal, in the basal plane, 300 K, Nd-doped)."], "ground_state": {"method": "r²SCAN", "program": "dft", "energy_above_hull_meV_per_atom": 0, "magnetic_order": "none"}, "run_times": {"this_property": ["HSE06 single point (42 atoms, 12 k-points): 19 s on 16 vCPUs (AMD EPYC).", "HSE06 DFPT permittivity and Born charges with their ground state (42 atoms, 12 k-points, further k-points of its own for the field's response): 2.0 min on 32 vCPUs (Intel Xeon).", "Together these used 69 vCPU-minutes."]}}